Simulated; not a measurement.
{"material": "amorphous Si₀.₆Al₀.₄O₁.₁N₀.₄₇ on GaN", "family": "amorphous insulators on GaN and silicon carbide", "design": {"channel": "GaN", "host": "Si", "guest": "Al", "share": 0.4, "nitrogen": 0.3}, "what": "one periodic stack of amorphous Si₀.₆Al₀.₄O₁.₁N₀.₄₇ and GaN(0001), with two interfaces", "formula": "Al20Ga120H18N146O60Si30", "method": "Quenched from the melt with the learned potential PET-MAD, and partly relaxed in r²SCAN with the channel's inner planes held. The barriers use this stack's line-up, HSE06 edges for the channel, and dielectric-dependent PBE0 edges for the vibrating glass. The channel is two mirrored halves, whose backs are capped with hydrogen and face each other across a gap.", "check_against_measurements": {"summary": "Barriers for holes were compared with 18 photoemission values from three groups, mostly of simple oxides on GaN. A change of insulator within one group's values was 0.63 eV off, against 1.03 eV for predicting no change, but among the metal oxides alone it was hardly better than predicting no change. Barriers for electrons failed the same check (1.6 eV off, no better than no change), and oxynitrides, the interface's own dipole and the other properties are unchecked.", "properties": {"barrier for holes": {"bar": "missed, with an error in a change of 0.63 eV, where 0.5 was allowed and predicting no change gives 1.03", "least_change_taken_as_resolved": "0.65 eV"}}, "failed": {"barrier for electrons": "an error in a change of 1.63 eV, against a bar of 0.50 and 1.60 for predicting no change"}}, "known_limit": "Against 12 measured cases on GaN and SiC, ten of this method's conduction edges were within about 0.8 eV, as often high as low. MgO's was about 3 eV too low, and that of an oxide of Al and Ti 1.5 eV too high. So a change in the barrier for electrons between insulators was no better than predicting none.", "caveats": ["By our own rule, a cell is partly crystallised if its cations' strongest Bragg peak is over half a perfect crystal's. Glassy ones have 0.15 to 0.4 of it, and some lie between.", "The hybrid's gaps of these glasses can miss those of real films by about 2 eV either way. Silica's is 9.9 eV against a measured 8.9 (Afanas'ev and Stesmans, 2000), and MgO's barriers on GaN are 2.3 eV for holes and 0.1 for electrons, against a measured 1.2 and 2.8 (Supardan and colleagues, 2019)."], "against_photoemission": "This very pair wasn't compared. In the check's SiO₂ on GaN, the barrier for holes is within 0.1 eV of the median of 2 series of measurements (whose values span 1.2 eV). Nitrogen moves the valence edge, and this design may miss by another amount.", "quench_ps": 13.8, "partly_crystallised": false, "strongest_bragg_peak_of_the_cations": 0.234, "barriers_ev": {"electrons": 2.863, "holes": 0.266}, "r2scan_gap_at_one_k_point_ev": 1.231, "largest_force_left_ev_angstrom": 0.113, "structure_from_learned_potential": {"lattice_angstrom": [[9.567, 5.524, 0.0], [-9.567, 5.524, 0.0], [0.0, 0.0, 46.413]], "sites_fractional": [["Ga", 0.0105, 0.5112, 0.6025], ["Ga", 0.1807, 0.8441, 0.6023], ["Ga", 0.0082, 0.0078, 0.6038], ["Ga", 0.1763, 0.3401, 0.6056], ["Ga", 0.3428, 0.6686, 0.6033], ["Ga", 0.3276, 0.1663, 0.602], ["Ga", 0.5061, 0.4997, 0.6079], ["Ga", 0.6762, 0.8373, 0.6051], ["Ga", 0.5096, 0.0076, 0.6031], ["Ga", 0.6768, 0.3394, 0.6075], ["Ga", 0.8406, 0.6675, 0.6037], ["Ga", 0.8377, 0.1682, 0.6048], ["N", 0.1785, 0.6754, 0.5885], ["N", 0.3449, 0.0071, 0.5884], ["N", 0.165, 0.1732, 0.588], ["N", 0.3451, 0.5024, 0.5905], ["N", 0.5103, 0.8395, 0.5915], ["N", 0.5054, 0.3342, 0.5933], ["N", 0.6713, 0.666, 0.5918], ["N", 0.8393, 0.0042, 0.5903], ["N", 0.6765, 0.1751, 0.5909], ["N", 0.8367, 0.5022, 0.5899], ["N", 0.0061, 0.8376, 0.5925], ["N", 0.0054, 0.3378, 0.5926], ["Ga", 0.1683, 0.6676, 0.5476], ["Ga", 0.3349, 0.0009, 0.5474], ["Ga", 0.166, 0.1678, 0.5474], ["Ga", 0.3349, 0.4996, 0.5488], ["Ga", 0.5012, 0.834, 0.5488], ["Ga", 0.5015, 0.3343, 0.5497], ["Ga", 0.6661, 0.6658, 0.5491], ["Ga", 0.8338, 0.0006, 0.5485], ["Ga", 0.6682, 0.1686, 0.5487], ["Ga", 0.833, 0.4995, 0.5483], ["Ga", 0.0007, 0.834, 0.5487], ["Ga", 0.0011, 0.3334, 0.5493], ["N", 0.0, 0.5, 0.5348], ["N", 0.1667, 0.8333, 0.5348], ["N", 0.0, 0.0, 0.5348], ["N", 0.1667, 0.3333, 0.5348], ["N", 0.3333, 0.6667, 0.5348], ["N", 0.3333, 0.1667, 0.5348], ["N", 0.5, 0.5, 0.5348], ["N", 0.6667, 0.8333, 0.5348], ["N", 0.5, 0.0, 0.5348], ["N", 0.6667, 0.3333, 0.5348], ["N", 0.8333, 0.6667, 0.5348], ["N", 0.8333, 0.1667, 0.5348], ["Ga", 0.0, 0.5, 0.4926], ["Ga", 0.1667, 0.8333, 0.4926], ["Ga", 0.0, 0.0, 0.4926], ["Ga", 0.1667, 0.3333, 0.4926], ["Ga", 0.3333, 0.6667, 0.4926], ["Ga", 0.3333, 0.1667, 0.4926], ["Ga", 0.5, 0.5, 0.4926], ["Ga", 0.6667, 0.8333, 0.4926], ["Ga", 0.5, 0.0, 0.4926], ["Ga", 0.6667, 0.3333, 0.4926], ["Ga", 0.8333, 0.6667, 0.4926], ["Ga", 0.8333, 0.1667, 0.4926], ["N", 0.1667, 0.6667, 0.4788], ["N", 0.3333, 1.0, 0.4788], ["N", 0.1667, 0.1667, 0.4788], ["N", 0.3333, 0.5, 0.4788], ["N", 0.5, 0.8333, 0.4788], ["N", 0.5, 0.3333, 0.4788], ["N", 0.6667, 0.6667, 0.4788], ["N", 0.8333, 1.0, 0.4788], ["N", 0.6667, 0.1667, 0.4788], ["N", 0.8333, 0.5, 0.4788], ["N", 0.0, 0.8333, 0.4788], ["N", 1.0, 0.3333, 0.4788], ["Ga", 0.1667, 0.6667, 0.4366], ["Ga", 0.3333, 1.0, 0.4366], ["Ga", 0.1667, 0.1667, 0.4366], ["Ga", 0.3333, 0.5, 0.4366], ["Ga", 0.5, 0.8333, 0.4366], ["Ga", 0.5, 0.3333, 0.4366], ["Ga", 0.6667, 0.6667, 0.4366], ["Ga", 0.8333, 1.0, 0.4366], ["Ga", 0.6667, 0.1667, 0.4366], ["Ga", 0.8333, 0.5, 0.4366], ["Ga", 0.0, 0.8333, 0.4366], ["Ga", 1.0, 0.3333, 0.4366], ["N", 0.0, 0.5, 0.4229], ["N", 0.1667, 0.8333, 0.4229], ["N", 0.0, 0.0, 0.4229], ["N", 0.1667, 0.3333, 0.4229], ["N", 0.3333, 0.6667, 0.4229], ["N", 0.3333, 0.1667, 0.4229], ["N", 0.5, 0.5, 0.4229], ["N", 0.6667, 0.8333, 0.4229], ["N", 0.5, 0.0, 0.4229], ["N", 0.6667, 0.3333, 0.4229], ["N", 0.8333, 0.6667, 0.4229], ["N", 0.8333, 0.1667, 0.4229], ["Ga", 0.0, 0.5, 0.3807], ["Ga", 0.1667, 0.8333, 0.3807], ["Ga", 0.0, 0.0, 0.3807], ["Ga", 0.1667, 0.3333, 0.3807], ["Ga", 0.3333, 0.6667, 0.3807], ["Ga", 0.3333, 0.1667, 0.3807], ["Ga", 0.5, 0.5, 0.3807], ["Ga", 0.6667, 0.8333, 0.3807], ["Ga", 0.5, 0.0, 0.3807], ["Ga", 0.6667, 0.3333, 0.3807], ["Ga", 0.8333, 0.6667, 0.3807], ["Ga", 0.8333, 0.1667, 0.3807], ["N", 0.1667, 0.6667, 0.3669], ["N", 0.3333, 1.0, 0.3669], ["N", 0.1667, 0.1667, 0.3669], ["N", 0.3333, 0.5, 0.3669], ["N", 0.5, 0.8333, 0.3669], ["N", 0.5, 0.3333, 0.3669], ["N", 0.6667, 0.6667, 0.3669], ["N", 0.8333, 1.0, 0.3669], ["N", 0.6667, 0.1667, 0.3669], ["N", 0.8333, 0.5, 0.3669], ["N", 0.0, 0.8333, 0.3669], ["N", 1.0, 0.3333, 0.3669], ["H", 0.3333, 1.0, 0.3449], ["H", 0.1667, 0.1667, 0.3449], ["H", 0.3333, 0.5, 0.3449], ["H", 0.5, 0.8333, 0.3449], ["H", 0.6667, 0.6667, 0.3449], ["H", 0.6667, 0.1667, 0.3449], ["H", 0.8333, 0.5, 0.3449], ["H", 0.0, 0.8333, 0.3449], ["H", 1.0, 0.3333, 0.3449], ["Ga", 0.0048, 0.5046, 1.0], ["Ga", 0.1615, 0.8334, 0.9999], ["Ga", 0.0004, 0.0049, 0.0001], ["Ga", 0.1684, 0.3396, 0.0009], ["Ga", 0.3343, 0.6719, 0.9997], ["Ga", 0.3322, 0.1668, 0.0045], ["Ga", 0.5102, 0.4946, 0.9989], ["Ga", 0.6582, 0.826, 0.0006], ["Ga", 0.5061, 0.0024, 0.0019], ["Ga", 0.6587, 0.3447, 0.9996], ["Ga", 0.8301, 0.6714, 0.9981], ["Ga", 0.8349, 0.1828, 0.9988], ["N", 0.1694, 0.6709, 0.0149], ["N", 0.3333, 0.9978, 0.0128], ["N", 0.1636, 0.1684, 0.0143], ["N", 0.3413, 0.505, 0.0111], ["N", 0.4989, 0.8334, 0.015], ["N", 0.4916, 0.3275, 0.0181], ["N", 0.6679, 0.6668, 0.0145], ["N", 0.8295, 0.0038, 0.0098], ["N", 0.6662, 0.1749, 0.0145], ["N", 0.8363, 0.5072, 0.012], ["N", 0.9955, 0.8376, 0.0134], ["N", 0.0032, 0.3372, 0.0147], ["Ga", 0.1671, 0.6669, 0.0562], ["Ga", 0.3334, 0.999, 0.0561], ["Ga", 0.166, 0.167, 0.0566], ["Ga", 0.3356, 0.5012, 0.055], ["Ga", 0.4995, 0.8327, 0.0566], ["Ga", 0.5001, 0.3332, 0.0581], ["Ga", 0.6672, 0.666, 0.0561], ["Ga", 0.8327, 0.0009, 0.0549], ["Ga", 0.6669, 0.1683, 0.0559], ["Ga", 0.8338, 0.5011, 0.0551], ["Ga", 0.9989, 0.8331, 0.0558], ["Ga", 0.0001, 0.3338, 0.0562], ["N", 0.0, 0.5, 0.0697], ["N", 0.1667, 0.8333, 0.0697], ["N", 0.0, 0.0, 0.0697], ["N", 0.1667, 0.3333, 0.0697], ["N", 0.3333, 0.6667, 0.0697], ["N", 0.3333, 0.1667, 0.0697], ["N", 0.5, 0.5, 0.0697], ["N", 0.6667, 0.8333, 0.0697], ["N", 0.5, 0.0, 0.0697], ["N", 0.6667, 0.3333, 0.0697], ["N", 0.8333, 0.6667, 0.0697], ["N", 0.8333, 0.1667, 0.0697], ["Ga", 0.0, 0.5, 0.1119], ["Ga", 0.1667, 0.8333, 0.1119], ["Ga", 0.0, 0.0, 0.1119], ["Ga", 0.1667, 0.3333, 0.1119], ["Ga", 0.3333, 0.6667, 0.1119], ["Ga", 0.3333, 0.1667, 0.1119], ["Ga", 0.5, 0.5, 0.1119], ["Ga", 0.6667, 0.8333, 0.1119], ["Ga", 0.5, 0.0, 0.1119], ["Ga", 0.6667, 0.3333, 0.1119], ["Ga", 0.8333, 0.6667, 0.1119], ["Ga", 0.8333, 0.1667, 0.1119], ["N", 0.1667, 0.6667, 0.1257], ["N", 0.3333, 1.0, 0.1257], ["N", 0.1667, 0.1667, 0.1257], ["N", 0.3333, 0.5, 0.1257], ["N", 0.5, 0.8333, 0.1257], ["N", 0.5, 0.3333, 0.1257], ["N", 0.6667, 0.6667, 0.1257], ["N", 0.8333, 1.0, 0.1257], ["N", 0.6667, 0.1667, 0.1257], ["N", 0.8333, 0.5, 0.1257], ["N", 0.0, 0.8333, 0.1257], ["N", 1.0, 0.3333, 0.1257], ["Ga", 0.1667, 0.6667, 0.1679], ["Ga", 0.3333, 1.0, 0.1679], ["Ga", 0.1667, 0.1667, 0.1679], ["Ga", 0.3333, 0.5, 0.1679], ["Ga", 0.5, 0.8333, 0.1679], ["Ga", 0.5, 0.3333, 0.1679], ["Ga", 0.6667, 0.6667, 0.1679], ["Ga", 0.8333, 1.0, 0.1679], ["Ga", 0.6667, 0.1667, 0.1679], ["Ga", 0.8333, 0.5, 0.1679], ["Ga", 0.0, 0.8333, 0.1679], ["Ga", 1.0, 0.3333, 0.1679], ["N", 0.0, 0.5, 0.1817], ["N", 0.1667, 0.8333, 0.1817], ["N", 0.0, 0.0, 0.1817], ["N", 0.1667, 0.3333, 0.1817], ["N", 0.3333, 0.6667, 0.1817], ["N", 0.3333, 0.1667, 0.1817], ["N", 0.5, 0.5, 0.1817], ["N", 0.6667, 0.8333, 0.1817], ["N", 0.5, 0.0, 0.1817], ["N", 0.6667, 0.3333, 0.1817], ["N", 0.8333, 0.6667, 0.1817], ["N", 0.8333, 0.1667, 0.1817], ["Ga", 0.0, 0.5, 0.2238], ["Ga", 0.1667, 0.8333, 0.2238], ["Ga", 0.0, 0.0, 0.2238], ["Ga", 0.1667, 0.3333, 0.2238], ["Ga", 0.3333, 0.6667, 0.2238], ["Ga", 0.3333, 0.1667, 0.2238], ["Ga", 0.5, 0.5, 0.2238], ["Ga", 0.6667, 0.8333, 0.2238], ["Ga", 0.5, 0.0, 0.2238], ["Ga", 0.6667, 0.3333, 0.2238], ["Ga", 0.8333, 0.6667, 0.2238], ["Ga", 0.8333, 0.1667, 0.2238], ["N", 0.1667, 0.6667, 0.2376], ["N", 0.3333, 1.0, 0.2376], ["N", 0.1667, 0.1667, 0.2376], ["N", 0.3333, 0.5, 0.2376], ["N", 0.5, 0.8333, 0.2376], ["N", 0.5, 0.3333, 0.2376], ["N", 0.6667, 0.6667, 0.2376], ["N", 0.8333, 1.0, 0.2376], ["N", 0.6667, 0.1667, 0.2376], ["N", 0.8333, 0.5, 0.2376], ["N", 0.0, 0.8333, 0.2376], ["N", 1.0, 0.3333, 0.2376], ["H", 0.3333, 1.0, 0.2596], ["H", 0.1667, 0.1667, 0.2596], ["H", 0.3333, 0.5, 0.2596], ["H", 0.5, 0.8333, 0.2596], ["H", 0.6667, 0.6667, 0.2596], ["H", 0.6667, 0.1667, 0.2596], ["H", 0.8333, 0.5, 0.2596], ["H", 0.0, 0.8333, 0.2596], ["H", 1.0, 0.3333, 0.2596], ["O", 0.4041, 0.1935, 0.7739], ["O", 0.0014, 0.8318, 0.8446], ["O", 0.6495, 0.9582, 0.7394], ["Si", 0.1134, 0.6049, 0.8428], ["Si", 0.3044, 0.1621, 0.7042], ["O", 0.1644, 0.0412, 0.8769], ["O", 0.5039, 0.9639, 0.8261], ["O", 0.8749, 0.6733, 0.7869], ["N", 0.6931, 0.8591, 0.9188], ["N", 0.0492, 0.516, 0.9607], ["Si", 0.0089, 0.9064, 0.8747], ["Al", 0.3343, 0.4998, 0.6594], ["O", 0.8132, 0.6356, 0.6472], ["O", 0.5153, 0.1207, 0.8718], ["Si", 0.4226, 0.5943, 0.7774], ["Si", 0.1572, 0.16, 0.6544], ["Si", 0.2873, 0.7077, 0.8932], ["N", 0.5407, 0.5878, 0.7993], ["Si", 0.7732, 0.1123, 0.7195], ["N", 0.6731, 0.9855, 0.8673], ["O", 0.4123, 0.7747, 0.7197], ["O", 0.495, 0.2684, 0.9162], ["O", 0.335, 0.205, 0.9624], ["O", 0.7872, 0.1179, 0.6466], ["Si", 0.2389, 0.2062, 0.8799], ["Si", 0.9295, 0.3842, 0.939], ["Al", 0.1205, 0.8617, 0.8165], ["N", 0.664, 0.4394, 0.8747], ["O", 0.1594, 0.1296, 0.6883], ["O", 0.9228, 0.5102, 0.6914], ["Si", 0.8694, 0.514, 0.6587], ["Si", 0.7689, 0.6466, 0.7179], ["Si", 0.1922, 0.684, 0.6515], ["O", 0.1737, 0.2914, 0.7373], ["Si", 0.6878, 0.6788, 0.6584], ["Si", 0.5323, 0.2783, 0.8822], ["O", 0.6053, 0.5857, 0.9187], ["Si", 0.659, 0.1369, 0.9484], ["O", 0.7267, 0.7179, 0.6917], ["O", 0.567, 0.2493, 0.8193], ["O", 0.286, 0.5168, 0.6996], ["Al", 0.296, 0.0195, 0.7637], ["O", 0.168, 0.3148, 0.9608], ["O", 0.5164, 0.0553, 0.6428], ["Si", 0.1891, 0.1882, 0.9473], ["O", 0.9044, 0.9702, 0.8763], ["O", 0.685, 0.7306, 0.8664], ["Si", 0.5581, 0.2741, 0.7859], ["N", 0.7415, 0.728, 0.7468], ["O", 0.1216, 0.8959, 0.7777], ["O", 0.9803, 0.8173, 0.9046], ["N", 0.2223, 0.2486, 0.9139], ["O", 0.6691, 0.2404, 0.7665], ["O", 0.243, 0.8482, 0.6413], ["O", 0.9712, 0.5364, 0.8612], ["Al", 0.8277, 0.2381, 0.7821], ["O", 0.2801, 0.0035, 0.8226], ["O", 0.5539, 0.1891, 0.962], ["N", 0.2385, 0.0863, 0.6367], ["Al", 0.5436, 0.3749, 0.6821], ["Al", 0.7111, 0.3835, 0.7411], ["O", 0.329, 0.719, 0.9593], ["Si", 0.5052, 0.299, 0.9498], ["N", 0.7205, 0.3586, 0.6493], ["Al", 0.5157, 0.8283, 0.9388], ["O", 0.2563, 0.5099, 0.7834], ["O", 0.6396, 0.4348, 0.772], ["N", 0.9638, 0.4123, 0.7959], ["Al", 0.1768, 0.3886, 0.9176], ["O", 0.1349, 0.6052, 0.7329], ["Al", 0.3541, 0.0369, 0.6546], ["N", 0.9518, 0.726, 0.7231], ["O", 0.8289, 0.749, 0.9569], ["N", 0.5998, 0.4443, 0.9688], ["O", 0.9835, 0.0517, 0.6455], ["O", 0.1604, 0.6839, 0.9145], ["O", 0.004, 0.3344, 0.916], ["O", 0.1947, 0.3029, 0.8616], ["Al", 0.6907, 0.6131, 0.7787], ["N", 0.82, 0.2429, 0.9609], ["O", 0.0725, 0.2481, 0.7932], ["Si", 0.2758, 0.4735, 0.8607], ["Al", 0.6697, 0.18, 0.6631], ["Si", 0.739, 0.89, 0.8832], ["Al", 0.0078, 0.8477, 0.9415], ["Si", 0.6594, 0.9886, 0.829], ["N", 0.2078, 0.327, 0.6455], ["N", 0.4373, 0.8543, 0.9043], ["O", 0.384, 0.3438, 0.7063], ["N", 0.4359, 0.176, 0.6826], ["O", 0.8388, 0.4354, 0.9201], ["N", 0.719, 0.8361, 0.6448], ["Si", 0.1632, 0.6827, 0.9491], ["Si", 0.1131, 0.4069, 0.8018], ["O", 0.2012, 0.7084, 0.6858], ["N", 0.1765, 0.4943, 0.8353], ["N", 0.2774, 0.5442, 0.8942], ["N", 0.3104, 0.6365, 0.6429], ["O", 0.7015, 0.1827, 0.7006], ["Si", 0.2629, 0.653, 0.7104], ["Al", 0.0284, 0.1759, 0.7579], ["O", 0.666, 0.8526, 0.8196], ["O", 0.0616, 0.0289, 0.9566], ["N", 0.0224, 0.5757, 0.6404], ["O", 0.8905, 0.4931, 0.7487], ["Al", 0.9561, 0.5653, 0.7875], ["Al", 0.8388, 0.4835, 0.8851], ["Si", 0.5602, 0.0077, 0.8883], ["O", 0.4666, 0.7574, 0.7731], ["O", 0.5766, 0.9793, 0.9632], ["Al", 0.449, 0.081, 0.8326], ["O", 0.0949, 0.6833, 0.8137], ["N", 0.5251, 0.5237, 0.6533], ["O", 0.4501, 0.5421, 0.8561], ["Al", 0.5942, 0.559, 0.8817], ["O", 0.3948, 0.2628, 0.867], ["O", 0.7673, 0.1211, 0.8107], ["Al", 0.7838, 0.9011, 0.7332], ["Si", 0.4807, 0.8671, 0.7491], ["Si", 0.9868, 0.5946, 0.7217], ["O", 0.5791, 0.7313, 0.9637], ["Si", 0.8221, 0.9976, 0.6618], ["Al", 0.5816, 0.6849, 0.8323], ["O", 0.2528, 0.0559, 0.7299], ["O", 0.2411, 0.7316, 0.8613], ["O", 0.4081, 0.9526, 0.7581], ["O", 0.6478, 0.1183, 0.9143], ["N", 0.1253, 0.8048, 0.9606], ["Al", 0.9587, 0.8233, 0.7579], ["Si", 0.3113, 0.416, 0.7253], ["N", 0.8789, 0.1949, 0.7469], ["Si", 0.6855, 0.7245, 0.9381], ["N", 0.674, 0.4691, 0.7112], ["O", 0.4292, 0.5311, 0.7455], ["O", 0.9497, 0.9851, 0.7528], ["N", 0.8178, 0.0101, 0.6981]]}, "structure_after_r2scan": {"lattice_angstrom": [[9.567, 5.524, 0.0], [-9.567, 5.524, 0.0], [0.0, 0.0, 46.413]], "sites_fractional": [["Ga", 0.0046, 0.5076, 0.6028], ["Ga", 0.1751, 0.8397, 0.6027], ["Ga", 0.0049, 0.004, 0.604], ["Ga", 0.1707, 0.3358, 0.6056], ["Ga", 0.3369, 0.6647, 0.6039], ["Ga", 0.3218, 0.1621, 0.6022], ["Ga", 0.5003, 0.4952, 0.608], ["Ga", 0.6717, 0.833, 0.6052], ["Ga", 0.504, 0.004, 0.6033], ["Ga", 0.6728, 0.3347, 0.6072], ["Ga", 0.8348, 0.6628, 0.6041], ["Ga", 0.8323, 0.1629, 0.6049], ["N", 0.1734, 0.6717, 0.5886], ["N", 0.3394, 0.003, 0.5886], ["N", 0.1606, 0.1703, 0.5878], ["N", 0.3399, 0.4989, 0.5906], ["N", 0.5055, 0.8359, 0.5917], ["N", 0.5007, 0.3303, 0.5934], ["N", 0.6664, 0.6618, 0.5917], ["N", 0.8353, 0.0, 0.5903], ["N", 0.6718, 0.1701, 0.5907], ["N", 0.8322, 0.4992, 0.5897], ["N", 0.0008, 0.833, 0.5925], ["N", 1.0, 0.3341, 0.5926], ["Ga", 0.168, 0.6673, 0.5478], ["Ga", 0.3344, 0.0004, 0.5476], ["Ga", 0.1656, 0.1675, 0.5474], ["Ga", 0.3345, 0.4993, 0.5489], ["Ga", 0.5006, 0.8336, 0.5491], ["Ga", 0.5008, 0.3339, 0.5499], ["Ga", 0.6656, 0.6652, 0.5492], ["Ga", 0.8335, 0.0003, 0.5486], ["Ga", 0.6677, 0.1679, 0.5488], ["Ga", 0.8326, 0.4994, 0.5483], ["Ga", 0.9999, 0.8333, 0.5488], ["Ga", 0.0003, 0.3329, 0.5495], ["N", 0.0, 0.5, 0.5348], ["N", 0.1667, 0.8333, 0.5348], ["N", 0.0, 0.0, 0.5348], ["N", 0.1667, 0.3333, 0.5348], ["N", 0.3333, 0.6667, 0.5348], ["N", 0.3333, 0.1667, 0.5348], ["N", 0.5, 0.5, 0.5348], ["N", 0.6667, 0.8333, 0.5348], ["N", 0.5, 0.0, 0.5348], ["N", 0.6667, 0.3333, 0.5348], ["N", 0.8333, 0.6667, 0.5348], ["N", 0.8333, 0.1667, 0.5348], ["Ga", 0.0, 0.5, 0.4926], ["Ga", 0.1667, 0.8333, 0.4926], ["Ga", 0.0, 0.0, 0.4926], ["Ga", 0.1667, 0.3333, 0.4926], ["Ga", 0.3333, 0.6667, 0.4926], ["Ga", 0.3333, 0.1667, 0.4926], ["Ga", 0.5, 0.5, 0.4926], ["Ga", 0.6667, 0.8333, 0.4926], ["Ga", 0.5, 0.0, 0.4926], ["Ga", 0.6667, 0.3333, 0.4926], ["Ga", 0.8333, 0.6667, 0.4926], ["Ga", 0.8333, 0.1667, 0.4926], ["N", 0.1667, 0.6667, 0.4788], ["N", 0.3333, 1.0, 0.4788], ["N", 0.1667, 0.1667, 0.4788], ["N", 0.3333, 0.5, 0.4788], ["N", 0.5, 0.8333, 0.4788], ["N", 0.5, 0.3333, 0.4788], ["N", 0.6667, 0.6667, 0.4788], ["N", 0.8333, 1.0, 0.4788], ["N", 0.6667, 0.1667, 0.4788], ["N", 0.8333, 0.5, 0.4788], ["N", 0.0, 0.8333, 0.4788], ["N", 1.0, 0.3333, 0.4788], ["Ga", 0.1667, 0.6667, 0.4366], ["Ga", 0.3333, 1.0, 0.4366], ["Ga", 0.1667, 0.1667, 0.4366], ["Ga", 0.3333, 0.5, 0.4366], ["Ga", 0.5, 0.8333, 0.4366], ["Ga", 0.5, 0.3333, 0.4366], ["Ga", 0.6667, 0.6667, 0.4366], ["Ga", 0.8333, 1.0, 0.4366], ["Ga", 0.6667, 0.1667, 0.4366], ["Ga", 0.8333, 0.5, 0.4366], ["Ga", 0.0, 0.8333, 0.4366], ["Ga", 1.0, 0.3333, 0.4366], ["N", 0.0, 0.5, 0.4229], ["N", 0.1667, 0.8333, 0.4229], ["N", 0.0, 0.0, 0.4229], ["N", 0.1667, 0.3333, 0.4229], ["N", 0.3333, 0.6667, 0.4229], ["N", 0.3333, 0.1667, 0.4229], ["N", 0.5, 0.5, 0.4229], ["N", 0.6667, 0.8333, 0.4229], ["N", 0.5, 0.0, 0.4229], ["N", 0.6667, 0.3333, 0.4229], ["N", 0.8333, 0.6667, 0.4229], ["N", 0.8333, 0.1667, 0.4229], ["Ga", 0.0, 0.5, 0.3807], ["Ga", 0.1667, 0.8333, 0.3807], ["Ga", 0.0, 0.0, 0.3807], ["Ga", 0.1667, 0.3333, 0.3807], ["Ga", 0.3333, 0.6667, 0.3807], ["Ga", 0.3333, 0.1667, 0.3807], ["Ga", 0.5, 0.5, 0.3807], ["Ga", 0.6667, 0.8333, 0.3807], ["Ga", 0.5, 0.0, 0.3807], ["Ga", 0.6667, 0.3333, 0.3807], ["Ga", 0.8333, 0.6667, 0.3807], ["Ga", 0.8333, 0.1667, 0.3807], ["N", 0.1667, 0.6667, 0.3669], ["N", 0.3333, 1.0, 0.3669], ["N", 0.1667, 0.1667, 0.3669], ["N", 0.3333, 0.5, 0.3669], ["N", 0.5, 0.8333, 0.3669], ["N", 0.5, 0.3333, 0.3669], ["N", 0.6667, 0.6667, 0.3669], ["N", 0.8333, 1.0, 0.3669], ["N", 0.6667, 0.1667, 0.3669], ["N", 0.8333, 0.5, 0.3669], ["N", 0.0, 0.8333, 0.3669], ["N", 1.0, 0.3333, 0.3669], ["H", 0.3333, 1.0, 0.3449], ["H", 0.1667, 0.1667, 0.3449], ["H", 0.3333, 0.5, 0.3449], ["H", 0.5, 0.8333, 0.3449], ["H", 0.6667, 0.6667, 0.3449], ["H", 0.6667, 0.1667, 0.3449], ["H", 0.8333, 0.5, 0.3449], ["H", 0.0, 0.8333, 0.3449], ["H", 1.0, 0.3333, 0.3449], ["Ga", 0.0029, 0.5014, 0.9997], ["Ga", 0.1597, 0.8303, 0.9996], ["Ga", 0.9992, 0.0021, 0.9998], ["Ga", 0.1666, 0.3366, 0.0008], ["Ga", 0.3324, 0.6698, 0.9994], ["Ga", 0.3313, 0.1652, 0.0044], ["Ga", 0.5086, 0.493, 0.9985], ["Ga", 0.6562, 0.8232, 0.0002], ["Ga", 0.5052, 0.0007, 0.0016], ["Ga", 0.6564, 0.3425, 0.9994], ["Ga", 0.8284, 0.6694, 0.9978], ["Ga", 0.8337, 0.1799, 0.9986], ["N", 0.1678, 0.6682, 0.0148], ["N", 0.3323, 0.996, 0.0127], ["N", 0.1627, 0.1658, 0.0144], ["N", 0.3394, 0.503, 0.0112], ["N", 0.4976, 0.8315, 0.0148], ["N", 0.4902, 0.3259, 0.0182], ["N", 0.6664, 0.6647, 0.0145], ["N", 0.8281, 0.0009, 0.0099], ["N", 0.6654, 0.1728, 0.0145], ["N", 0.8343, 0.5046, 0.0119], ["N", 0.9944, 0.8354, 0.0135], ["N", 0.0018, 0.3347, 0.0147], ["Ga", 0.167, 0.6667, 0.056], ["Ga", 0.3334, 0.9987, 0.0558], ["Ga", 0.1659, 0.1668, 0.0565], ["Ga", 0.3354, 0.501, 0.0548], ["Ga", 0.4993, 0.8326, 0.0564], ["Ga", 0.4999, 0.3331, 0.058], ["Ga", 0.667, 0.6658, 0.0559], ["Ga", 0.8324, 0.0005, 0.0547], ["Ga", 0.6668, 0.1682, 0.0558], ["Ga", 0.8335, 0.5009, 0.0549], ["Ga", 0.9986, 0.8329, 0.0556], ["Ga", 0.9999, 0.3336, 0.0561], ["N", 0.0, 0.5, 0.0697], ["N", 0.1667, 0.8333, 0.0697], ["N", 0.0, 0.0, 0.0697], ["N", 0.1667, 0.3333, 0.0697], ["N", 0.3333, 0.6667, 0.0697], ["N", 0.3333, 0.1667, 0.0697], ["N", 0.5, 0.5, 0.0697], ["N", 0.6667, 0.8333, 0.0697], ["N", 0.5, 0.0, 0.0697], ["N", 0.6667, 0.3333, 0.0697], ["N", 0.8333, 0.6667, 0.0697], ["N", 0.8333, 0.1667, 0.0697], ["Ga", 0.0, 0.5, 0.1119], ["Ga", 0.1667, 0.8333, 0.1119], ["Ga", 0.0, 0.0, 0.1119], ["Ga", 0.1667, 0.3333, 0.1119], ["Ga", 0.3333, 0.6667, 0.1119], ["Ga", 0.3333, 0.1667, 0.1119], ["Ga", 0.5, 0.5, 0.1119], ["Ga", 0.6667, 0.8333, 0.1119], ["Ga", 0.5, 0.0, 0.1119], ["Ga", 0.6667, 0.3333, 0.1119], ["Ga", 0.8333, 0.6667, 0.1119], ["Ga", 0.8333, 0.1667, 0.1119], ["N", 0.1667, 0.6667, 0.1257], ["N", 0.3333, 1.0, 0.1257], ["N", 0.1667, 0.1667, 0.1257], ["N", 0.3333, 0.5, 0.1257], ["N", 0.5, 0.8333, 0.1257], ["N", 0.5, 0.3333, 0.1257], ["N", 0.6667, 0.6667, 0.1257], ["N", 0.8333, 1.0, 0.1257], ["N", 0.6667, 0.1667, 0.1257], ["N", 0.8333, 0.5, 0.1257], ["N", 0.0, 0.8333, 0.1257], ["N", 1.0, 0.3333, 0.1257], ["Ga", 0.1667, 0.6667, 0.1679], ["Ga", 0.3333, 1.0, 0.1679], ["Ga", 0.1667, 0.1667, 0.1679], ["Ga", 0.3333, 0.5, 0.1679], ["Ga", 0.5, 0.8333, 0.1679], ["Ga", 0.5, 0.3333, 0.1679], ["Ga", 0.6667, 0.6667, 0.1679], ["Ga", 0.8333, 1.0, 0.1679], ["Ga", 0.6667, 0.1667, 0.1679], ["Ga", 0.8333, 0.5, 0.1679], ["Ga", 0.0, 0.8333, 0.1679], ["Ga", 1.0, 0.3333, 0.1679], ["N", 0.0, 0.5, 0.1817], ["N", 0.1667, 0.8333, 0.1817], ["N", 0.0, 0.0, 0.1817], ["N", 0.1667, 0.3333, 0.1817], ["N", 0.3333, 0.6667, 0.1817], ["N", 0.3333, 0.1667, 0.1817], ["N", 0.5, 0.5, 0.1817], ["N", 0.6667, 0.8333, 0.1817], ["N", 0.5, 0.0, 0.1817], ["N", 0.6667, 0.3333, 0.1817], ["N", 0.8333, 0.6667, 0.1817], ["N", 0.8333, 0.1667, 0.1817], ["Ga", 0.0, 0.5, 0.2238], ["Ga", 0.1667, 0.8333, 0.2238], ["Ga", 0.0, 0.0, 0.2238], ["Ga", 0.1667, 0.3333, 0.2238], ["Ga", 0.3333, 0.6667, 0.2238], ["Ga", 0.3333, 0.1667, 0.2238], ["Ga", 0.5, 0.5, 0.2238], ["Ga", 0.6667, 0.8333, 0.2238], ["Ga", 0.5, 0.0, 0.2238], ["Ga", 0.6667, 0.3333, 0.2238], ["Ga", 0.8333, 0.6667, 0.2238], ["Ga", 0.8333, 0.1667, 0.2238], ["N", 0.1667, 0.6667, 0.2376], ["N", 0.3333, 1.0, 0.2376], ["N", 0.1667, 0.1667, 0.2376], ["N", 0.3333, 0.5, 0.2376], ["N", 0.5, 0.8333, 0.2376], ["N", 0.5, 0.3333, 0.2376], ["N", 0.6667, 0.6667, 0.2376], ["N", 0.8333, 1.0, 0.2376], ["N", 0.6667, 0.1667, 0.2376], ["N", 0.8333, 0.5, 0.2376], ["N", 0.0, 0.8333, 0.2376], ["N", 1.0, 0.3333, 0.2376], ["H", 0.3333, 1.0, 0.2596], ["H", 0.1667, 0.1667, 0.2596], ["H", 0.3333, 0.5, 0.2596], ["H", 0.5, 0.8333, 0.2596], ["H", 0.6667, 0.6667, 0.2596], ["H", 0.6667, 0.1667, 0.2596], ["H", 0.8333, 0.5, 0.2596], ["H", 0.0, 0.8333, 0.2596], ["H", 1.0, 0.3333, 0.2596], ["O", 0.3844, 0.1796, 0.774], ["O", 0.9918, 0.8203, 0.845], ["O", 0.6327, 0.9465, 0.7391], ["Si", 0.1058, 0.5958, 0.8429], ["Si", 0.2876, 0.1515, 0.7044], ["O", 0.158, 0.0331, 0.8766], ["O", 0.4912, 0.9458, 0.8263], ["O", 0.8568, 0.6577, 0.7872], ["N", 0.6857, 0.852, 0.9185], ["N", 0.0459, 0.509, 0.9605], ["Si", 0.0024, 0.8981, 0.8747], ["Al", 0.3227, 0.4921, 0.6599], ["O", 0.8012, 0.6256, 0.6471], ["O", 0.5078, 0.1113, 0.8714], ["Si", 0.4057, 0.5829, 0.778], ["Si", 0.1455, 0.1523, 0.6545], ["Si", 0.2811, 0.7006, 0.8928], ["N", 0.5232, 0.5747, 0.7997], ["Si", 0.757, 0.1008, 0.7194], ["N", 0.6662, 0.9772, 0.8669], ["O", 0.3965, 0.7615, 0.7205], ["O", 0.492, 0.2587, 0.916], ["O", 0.3339, 0.1983, 0.9623], ["O", 0.7768, 0.1078, 0.6462], ["Si", 0.2333, 0.1978, 0.8798], ["Si", 0.9273, 0.3758, 0.9387], ["Al", 0.1085, 0.8489, 0.8165], ["N", 0.6591, 0.4316, 0.8742], ["O", 0.1436, 0.1195, 0.6883], ["O", 0.9097, 0.498, 0.6916], ["Si", 0.86, 0.5048, 0.6587], ["Si", 0.7551, 0.6365, 0.7183], ["Si", 0.1834, 0.6784, 0.6521], ["O", 0.1559, 0.2793, 0.7373], ["Si", 0.677, 0.6701, 0.6586], ["Si", 0.527, 0.2702, 0.8816], ["O", 0.6028, 0.5797, 0.9187], ["Si", 0.6577, 0.131, 0.9479], ["O", 0.7153, 0.7079, 0.6919], ["O", 0.5515, 0.2326, 0.8187], ["O", 0.2699, 0.5058, 0.6999], ["Al", 0.2778, 0.0058, 0.7636], ["O", 0.1653, 0.3074, 0.9612], ["O", 0.5069, 0.0523, 0.6425], ["Si", 0.1871, 0.1827, 0.9475], ["O", 0.8981, 0.9621, 0.8763], ["O", 0.6771, 0.7232, 0.8663], ["Si", 0.5392, 0.2593, 0.7856], ["N", 0.7262, 0.7174, 0.7471], ["O", 0.1049, 0.8822, 0.7779], ["O", 0.9751, 0.8103, 0.9048], ["N", 0.2197, 0.2404, 0.9142], ["O", 0.6505, 0.2271, 0.7658], ["O", 0.2353, 0.8424, 0.6415], ["O", 0.9654, 0.529, 0.8619], ["Al", 0.8101, 0.2268, 0.7817], ["O", 0.2683, 0.9896, 0.8226], ["O", 0.5584, 0.1894, 0.9619], ["N", 0.2253, 0.0773, 0.6363], ["Al", 0.5242, 0.3668, 0.6836], ["Al", 0.694, 0.3723, 0.7414], ["O", 0.3248, 0.7137, 0.9592], ["Si", 0.504, 0.2944, 0.9493], ["N", 0.7185, 0.3495, 0.6481], ["Al", 0.5098, 0.8223, 0.9385], ["O", 0.2384, 0.4998, 0.7828], ["O", 0.6198, 0.4209, 0.772], ["N", 0.9468, 0.3985, 0.7964], ["Al", 0.172, 0.3789, 0.9154], ["O", 0.1179, 0.5906, 0.733], ["Al", 0.3432, 0.0305, 0.6548], ["N", 0.9367, 0.7129, 0.7237], ["O", 0.8252, 0.7461, 0.9569], ["N", 0.5947, 0.4396, 0.9687], ["O", 0.9727, 0.0448, 0.6455], ["O", 0.1549, 0.6767, 0.9143], ["O", 0.0003, 0.3267, 0.9153], ["O", 0.1867, 0.296, 0.8628], ["Al", 0.6729, 0.6, 0.7789], ["N", 0.8199, 0.2326, 0.9603], ["O", 0.0597, 0.2363, 0.7933], ["Si", 0.2699, 0.4667, 0.8601], ["Al", 0.6632, 0.1722, 0.6626], ["Si", 0.7324, 0.8824, 0.8828], ["Al", 0.0037, 0.8416, 0.9414], ["Si", 0.6495, 0.9767, 0.8286], ["N", 0.1978, 0.3197, 0.6456], ["N", 0.4299, 0.8486, 0.9044], ["O", 0.3671, 0.3341, 0.707], ["N", 0.4192, 0.1691, 0.6825], ["O", 0.8332, 0.4256, 0.9205], ["N", 0.7101, 0.8275, 0.645], ["Si", 0.1588, 0.6757, 0.9487], ["Si", 0.0971, 0.3942, 0.8017], ["O", 0.1901, 0.7012, 0.6863], ["N", 0.1676, 0.4848, 0.8351], ["N", 0.2728, 0.5385, 0.8935], ["N", 0.3009, 0.6297, 0.6433], ["O", 0.6853, 0.1695, 0.7001], ["Si", 0.2471, 0.6415, 0.7109], ["Al", 0.0114, 0.1636, 0.7582], ["O", 0.6623, 0.8441, 0.8193], ["O", 0.0605, 0.0229, 0.9572], ["N", 0.0143, 0.5719, 0.6406], ["O", 0.8738, 0.4791, 0.7491], ["Al", 0.9397, 0.5522, 0.7883], ["Al", 0.8327, 0.4751, 0.8856], ["Si", 0.554, 0.0001, 0.8881], ["O", 0.4522, 0.747, 0.7739], ["O", 0.5719, 0.9741, 0.963], ["Al", 0.4372, 0.0639, 0.8321], ["O", 0.0822, 0.6709, 0.8136], ["N", 0.5137, 0.5156, 0.6535], ["O", 0.4438, 0.5327, 0.8561], ["Al", 0.5888, 0.5512, 0.8816], ["O", 0.389, 0.2564, 0.8671], ["O", 0.7518, 0.1102, 0.8101], ["Al", 0.7695, 0.8913, 0.7335], ["Si", 0.4654, 0.8554, 0.7496], ["Si", 0.9697, 0.5805, 0.7222], ["O", 0.576, 0.727, 0.9637], ["Si", 0.8116, 0.9887, 0.6621], ["Al", 0.5724, 0.6769, 0.8322], ["O", 0.2369, 0.0428, 0.7297], ["O", 0.2342, 0.724, 0.8609], ["O", 0.3902, 0.9391, 0.7583], ["O", 0.6432, 0.1111, 0.9139], ["N", 0.1201, 0.7973, 0.9605], ["Al", 0.9408, 0.8102, 0.7584], ["Si", 0.2935, 0.4056, 0.726], ["N", 0.8629, 0.1836, 0.7468], ["Si", 0.6808, 0.7196, 0.9378], ["N", 0.66, 0.4591, 0.7113], ["O", 0.413, 0.521, 0.7458], ["O", 0.9348, 0.9738, 0.753], ["N", 0.8031, 0.9991, 0.6983]]}, "definitions": "The barrier for holes is the channel's valence edge less the insulator's, and that for electrons is the insulator's conduction edge less the channel's. By our own rule, the glass's valence edge passes over one filled level for every 20 anions, which in oxides usually puts it 0.2 to 0.7 eV under the highest, and with nitrogen can put it further. Its conduction edge passes over up to as many empty levels that are spread over fewer than ten atoms.", "run_times": ["r²SCAN and HSE06 on the channel's crystal (4 atoms): 11 s on 16 vCPUs (Intel Xeon).", "melt, quench and vibrations of the glass with PET-MAD, 6 runs (123 atoms): 1,863 to 3,898 s each on 4 vCPUs (AMD EPYC).", "r²SCAN relaxation of the glass in the DFT code, 6 runs (123 atoms): 107 to 436 s each on 16 vCPUs (AMD EPYC, Intel Xeon).", "levels of the glass in the DFT code, once with HSE06 and twice with dielectric-dependent PBE0, 6 runs (123 atoms): 166 to 406 s each on 16 vCPUs (AMD EPYC, Intel Xeon).", "melt and quench of the insulator on the channel with PET-MAD, 10 runs (304 atoms): 1,419 to 1,683 s each on 16 vCPUs (AMD EPYC).", "r²SCAN relaxation of the stack in the DFT code, 10 runs (394 atoms): 332 to 1,007 s each on 16 vCPUs (Intel Xeon)."]}